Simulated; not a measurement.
{"formula": "C13H22N2O2", "space_group": "P-1", "property": "relaxed structure and formation energy", "method": {"name": "r²SCAN+rVV10", "program": "dft", "known_error": "On molecular and organic crystals with hydrogen in our tests, none with a Hubbard U, it put 14 formation energies 0.1 eV per atom below their measured enthalpies, and made volumes 5% too small, on average. Its competing phases and elements may have used any of our builds. Put on one zero, their energies agreed within 0.13 meV per atom in nine of ten, but about one magnetic run in fifty ended in another state."}, "notes": ["The hull is built from a list of measured and predicted phases of these elements, in the same method. Most of those were relaxed by a learned potential and then loosely by DFT, which in a few left the potential's cell as it was.", "The formation energy leaves out zero-point energy, which matters with so much hydrogen, and in our tests those of compounds rich in N–H bonds lay 0.06 to 0.19 eV per atom below their measured enthalpies.", "The cohesive energy is relative to free atoms, and not to free molecules.", "An organic compound can lie far above the hull and still keep, since its bonds change only over high barriers.", "The groups are judged by their atoms' distances, and leave out bonds to metals.", "A label such as C1 counts that element's sites, in the structure's order.", "The formation energy is relative to graphite, H₂ molecules, O₂ molecules and N₂ molecules.", "Our list of phases has no other structure of this formula, so none was compared.", "In a crystal of molecules, the gap in r²SCAN+rVV10 was typically 35 to 45% narrower than by G₀W₀ in our tests."], "values": {"formation_energy_eV_per_atom": -0.256, "energy_above_hull_meV_per_atom": 86, "cohesive_energy_eV_per_atom": 4.54, "band_gap_eV": 4.86, "gap_is_direct": false, "least_direct_gap_eV": 5.01, "density_g_per_cm3": 1.31, "volume_Å3_per_atom": 7.75, "magnetic_order": "none", "covalent_groups_of_non_metals_per_formula_unit": {"C13H22N2O2": 1}, "dimensions_of_bonding": 0, "is_polar": false, "nearest_neighbours_Å": {"H–N": 1.02, "C–H": 1.09, "C–O": 1.24}, "neighbours": {"C1": "2 H at 1.09 and 1.10 Å (107° apart), 1 N at 1.46 Å and 1 C at 1.52 Å (N–C–C 113°)", "C2, C3, C6, C7, C9, C11, C12 and C13": "2 H at 1.09 to 1.10 Å (106 to 107° apart) and 2 C at 1.52 to 1.54 Å (C–C–C 110 to 116°)", "C4": "1 H at 1.10 Å, 1 N at 1.45 Å and 2 C at 1.52 and 1.54 Å", "C5 and C8": "1 O at 1.24 Å, 1 N at 1.34 Å (O–C–N 121 to 122°) and 1 C at 1.51 to 1.52 Å", "C10": "1 H at 1.09 Å and 3 C (1 at 1.51, 1 at 1.53 and 1 at 1.54 Å)", "H1, H2, H3, H4, H5, H6, H7, H8, H9, H10, H11, H12, H13, H14, H16, H17, H18, H19, H20 and H21": "1 C at 1.09 to 1.10 Å", "H15": "1 N at 1.03 Å, facing 1 O at 1.82 Å (N–H···O 171°)", "H22": "1 N at 1.02 Å, facing 1 O at 2.10 Å (N–H···O 155°)", "O1 and O2": "1 C at 1.24 Å", "N1 and N2": "1 H at 1.02 to 1.03 Å and 2 C at 1.34 to 1.46 Å (C–N–C 121 to 128°)"}, "lowest_mixture_of_other_formulas": [{"formula": "CH4", "space_group": "I-43m", "share_of_atoms": 0.385, "formation_energy_eV_per_atom": -0.258, "structure_is_from": "the Materials Project"}, {"formula": "NH3·H2O", "space_group": "Pbca", "share_of_atoms": 0.359, "formation_energy_eV_per_atom": -0.675}, {"formula": "C", "share_of_atoms": 0.256}], "energy_above_that_mixture_meV_per_atom": 86}, "structure": {"cell": {"a": 4.888, "b": 11.368, "c": 12.426, "alpha": 62.2, "beta": 83.63, "gamma": 82.28}, "sites": [["C", "2i", 0.0147, 0.3087, 0.1452], ["C", "2i", 0.0225, 0.092, 0.1314], ["C", "2i", 0.06, 0.1566, 0.2114], ["C", "2i", 0.226, 0.2724, 0.9282], ["C", "2i", 0.2285, 0.2758, 0.7309], ["C", "2i", 0.2306, 0.1241, 0.0231], ["C", "2i", 0.2653, 0.3805, 0.5029], ["C", "2i", 0.3588, 0.359, 0.9674], ["C", "2i", 0.3836, 0.8563, 0.4837], ["C", "2i", 0.4033, 0.2815, 0.6203], ["C", "2i", 0.4233, 0.3802, 0.3903], ["C", "2i", 0.4505, 0.1412, 0.6288], ["C", "2i", 0.4661, 0.2397, 0.4014], ["H", "2i", 0.0177, 0.6511, 0.7894], ["H", "2i", 0.0093, 0.3125, 0.9106], ["H", "2i", 0.0329, -0.0166, 0.1858], ["H", "2i", 0.0868, 0.8804, 0.7094], ["H", "2i", 0.0555, 0.3533, 0.5085], ["H", "2i", 0.1715, 0.6596, 0.9069], ["H", "2i", 0.1863, 0.8755, 0.9025], ["H", "2i", 0.1795, 0.8231, 0.489], ["H", "2i", 0.1863, 0.0711, 0.9738], ["H", "2i", 0.2669, 0.1277, 0.2468], ["H", "2i", 0.244, 0.4807, 0.4956], ["H", "2i", 0.2489, 0.1048, 0.6363], ["H", "2i", 0.264, 0.2046, 0.4067], ["H", "2i", 0.3146, 0.4496, 0.3087], ["H", "2i", 0.334, 0.4401, 0.0807], ["H", "2i", 0.347, 0.9571, 0.4757], ["H", "2i", 0.3739, 0.5824, 0.6214], ["H", "2i", 0.4405, 0.0868, 0.0542], ["H", "2i", 0.3941, 0.688, 0.3788], ["H", "2i", 0.4218, 0.7593, 0.6801], ["H", "2i", 0.4443, 0.9267, 0.2881], ["H", "2i", 0.4304, 0.7032, 0.1997], ["O", "2i", 0.0213, 0.7397, 0.2557], ["O", "2i", 0.4366, 0.5822, 0.092], ["N", "2i", 0.2513, 0.3708, 0.066], ["N", "2i", 0.3639, 0.2852, 0.8146]], "relaxed_in": "r²SCAN+rVV10", "before_relaxation": {"source": "a measured one from the Crystallography Open Database", "space_group": "P-1", "cell": {"a": 5.007, "b": 11.642, "c": 12.739, "alpha": 63.66, "beta": 82.69, "gamma": 82.75}, "sites": [["C", "2i", 0.0196, 0.3088, 0.1375], ["C", "2i", 0.041, 0.0989, 0.1204], ["C", "2i", 0.0673, 0.1631, 0.1989], ["C", "2i", 0.227, 0.2776, 0.9237], ["C", "2i", 0.2294, 0.2772, 0.7325], ["C", "2i", 0.2449, 0.1356, 0.0132], ["C", "2i", 0.2662, 0.3715, 0.5124], ["C", "2i", 0.3562, 0.3637, 0.9613], ["C", "2i", 0.3929, 0.8543, 0.4781], ["C", "2i", 0.3986, 0.2813, 0.6235], ["C", "2i", 0.4213, 0.37, 0.4037], ["C", "2i", 0.445, 0.1452, 0.6317], ["C", "2i", 0.4643, 0.2349, 0.4128], ["H", "2i", 0.0225, 0.6589, 0.8036], ["H", "2i", 0.0359, 0.3077, 0.9136], ["H", "2i", 0.0611, 0.0064, 0.1667], ["H", "2i", 0.0617, 0.8699, 0.733], ["H", "2i", 0.085, 0.3471, 0.5176], ["H", "2i", 0.136, 0.6687, 0.9081], ["H", "2i", 0.1396, 0.8791, 0.9063], ["H", "2i", 0.215, 0.8262, 0.4839], ["H", "2i", 0.2224, 0.0839, 0.9731], ["H", "2i", 0.2469, 0.1405, 0.2267], ["H", "2i", 0.2512, 0.4582, 0.506], ["H", "2i", 0.2722, 0.111, 0.6407], ["H", "2i", 0.2912, 0.2037, 0.4163], ["H", "2i", 0.3228, 0.4249, 0.3357], ["H", "2i", 0.3272, 0.421, 0.0794], ["H", "2i", 0.3705, 0.9408, 0.4724], ["H", "2i", 0.4049, 0.596, 0.607], ["H", "2i", 0.425, 0.113, 0.0404], ["H", "2i", 0.4258, 0.6883, 0.379], ["H", "2i", 0.4282, 0.7643, 0.6564], ["H", "2i", 0.4585, 0.9101, 0.2997], ["H", "2i", 0.4748, 0.6904, 0.2064], ["O", "2i", 0.0132, 0.7421, 0.2506], ["O", "2i", 0.4476, 0.576, 0.0977], ["N", "2i", 0.2504, 0.3723, 0.0596], ["N", "2i", 0.3592, 0.2916, 0.8106]]}}, "measured": ["Measured at an unlisted temperature: a = 5.007 Å, b = 11.642 Å, c = 12.739 Å, α = 63.66°, β = 82.69° and γ = 82.75° (Acta Crystallographica E, 2013; COD 2238907). The relaxed volume is 8.2% smaller. In the measured cell, the relaxed fractional coordinates put every atom but H within 0.16 Å of its measured place, and every H within 0.34 Å. A measured place of H is often rough, above all where it was found with X-rays, which hardly see H and put it too near the atom that it is bonded to."], "notes_on_the_results": {"notes": ["DFT reaches this structure both by itself and after a learned potential has taken the relaxation's first steps. No distortion of lower symmetry was looked for, except any that an order of spins or orbitals brings, so the crystal may be unstable against one.", "Its volume ends 8% smaller than in the measured structure from which it began. The calculation leaves out thermal and zero-point expansion.", "The strongest bonds, judged by their lengths, form separate C₁₃H₂₂O₂N₂ groups, and the shortest contact between those is H–O at 1.82 Å. Between atoms other than H it is O–N at 2.84 Å.", "No moments survive from a start with parallel spins.", "The band gap is indirect, from the zone-boundary point k = (0.5, 0, 0) to the zone-boundary point k = (0, 0.5, 0.5). The least direct gap lies at a point near k = (0.01, 0.36, 0.21). Here k is in the reciprocal axes of the conventional cell."]}, "run_times": {"relaxation_and_ground_state": ["The learned potential PET-MAD, first guess at the structure, which DFT may not use (78 atoms): 74 s on 4 vCPUs (AMD EPYC).", "r²SCAN+rVV10 single point, 2 runs (78 atoms, 16 k-points, spin-polarised): 11 to 26 s each on 16 vCPUs.", "r²SCAN+rVV10 relaxation, 4 runs (78 atoms): from 17 s (16 k-points, 2 steps) to 61 s (16 k-points, 12 steps) on 16 vCPUs, summing to 2.2 min.", "r²SCAN+rVV10 single point with band energies, 3 runs (78 atoms, 16 k-points): from 7 s (bands at 15 k-points) to 39 s (bands at 54 k-points) on 16 vCPUs, summing to 61 s.", "Together these used 67 vCPU-minutes."]}}